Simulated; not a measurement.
{"formula": "Co2Ni6Cu3", "space_group": "R-3m", "property": "magnetocrystalline anisotropy and orbital moments", "method": {"name": "r²SCAN with spin–orbit coupling, in the projected form, by second variation, summed by tetrahedra", "program": "dft", "known_error": "On 20 ferromagnetic metals in our tests, given their measured structures and orders, it had the measured easy direction for 16 and the anisotropy constant within a factor of two for 10, but another order can reverse its sign. r²SCAN has no unique form for spins that can tilt. On 60 random magnets with small cells, in the DFT code but with smearing, older PAW data and coarser k-meshes, the spin–orbit part in its multicollinear form, which we trust less, differed from the projected form's by a median of 21%, and had the other sign for 6. In the projected form, second variation came within 10% of self-consistent runs for 56 of the 58 of those that had both."}, "notes": ["The anisotropy field is 2K/M, the magnetic hardness is √(K/μ₀M²), and the bound on the energy product is for a coercivity as large as that field.", "The anisotropy is for 0 K, and includes the dipolar energy. We haven't tested the orbital moments against measurements.", "An element's sites are numbered as they come in the structure.", "The remaining notes are on the crystal's structure and ground state.", "r²SCAN puts the magnetic metals Cr, Fe and Co too low in energy beside many of their compounds, so one that has been made can seem unstable, most of all where that element is among its competing phases.", "r²SCAN can give a metal moments that are too large, or that the real one lacks, and can choose the wrong order."], "caution": "The crystal's structure or ground state is in some doubt; see the notes after the results.", "structure": {"cell": {"a": 2.469, "c": 67.196}, "sites": [["Co", "6c", 0, 0, 0.4549], ["Ni", "6c", 0, 0, 0.0918], ["Ni", "6c", 0, 0, 0.1818], ["Ni", "6c", 0, 0, 0.3638], ["Cu", "3a", 0, 0, 0], ["Cu", "6c", 0, 0, 0.2724]], "relaxed_in": "r²SCAN", "starting_structure": "a calculated one from the Alexandria database"}, "values": {"anisotropy_constant_MJ_per_m3": 0.3, "anisotropy_energy_meV_per_magnetic_atom": 0.037, "easy_axis": "c", "direction_is_clear_of_the_k_point_error": true, "anisotropy_field_T": 1.1, "magnetic_hardness_parameter": 0.86, "bound_on_the_energy_product_kJ_per_m3": 102, "spin_magnetisation_T": 0.72, "orbital_moments_μB": {"spins along c": {"Co": 0.08, "Ni1": 0.048, "Ni2": 0.05, "Ni3": 0.041}, "spins along a": {"Co": 0.079, "Ni1": 0.046, "Ni2": 0.047, "Ni3": 0.034}}}, "ground_state": {"method": "r²SCAN", "program": "dft", "energy_above_hull_meV_per_atom": 34, "magnetic_order": "ferromagnetic", "kind_of_order_is_decided_in_this_method": false}, "notes_on_the_results": {"notes": ["Spin–orbit coupling is added to the collinear state by second variation. In r²SCAN the spin moments within atomic spheres are Co 2.00, Ni1 0.73, Ni2 0.79, Ni3 0.41 μB. The magnetic atoms are taken to be those of Co, Ni1 and Ni2.", "The easy axis is c. Spins at right angles to it, along a, cost 0.0369 meV per magnetic atom more, so K = 0.300 MJ/m³, to within about 0.044 from the k-points and how they are summed.", "In meV per magnetic atom, the energy along a less that along c is made of +0.062 from spin–orbit coupling in second variation with smearing, −0.003 from removing the smearing and −0.023 from the dipolar fields between the atoms (without a sample's shape). Half the change in each element's spin–orbit energy is Co +0.030, Ni +0.028, Cu +0.004. That splits what two elements cause together equally between them, and would add up to the first part if second order were exact.", "Orbital moments are means over a site's atoms, projected on orthogonalised (Löwdin) atomic orbitals, in second variation, and positive where parallel to the atom's spin.", "The dipolar part is summed over the spin density of the run without spin–orbit coupling. It leaves out each atom's field on itself, taking an atom to be all the points that lie nearest to it. With touching spheres as the atoms, it would be −0.022 meV per magnetic atom, in place of −0.023.", "In its projected form, r²SCAN sees the spin density only along the direction that is being tested, so a tilt of the spins away from that direction has no exchange field.", "The finest k-mesh has 3,200 points. The directions' energies are summed on it by tetrahedra, which have no smearing but converge more slowly with the k-mesh. The density, the spin and orbital moments and the elements' shares have a Gaussian smearing of 0.1 eV. The PAW data and the cutoff, of 561 eV, are the defaults of the DFT code.", "The remaining notes are on the crystal's structure and ground state.", "The magnetic order is undecided, since the lowest states are too close to rank with confidence."]}, "run_times": {"this_property": ["r²SCAN single point (11 atoms, 400 k-points, spin-polarised): 28 s on 4 vCPUs (Intel Xeon).", "NumPy and SciPy, dipolar sum over the spin density: 4 s on 4 vCPUs (Intel Xeon).", "r²SCAN single point with force-theorem magnetic anisotropy, continued from the converged state (11 atoms, 400 k-points, 3,200-point k-mesh for the non-self-consistent bands, spin-polarised): 6.1 min on 4 vCPUs (Intel Xeon).", "Together these used 27 vCPU-minutes."]}}